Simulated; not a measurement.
{"formula": "K4Mg2PbSn", "space_group": "Amm2", "property": "electric field gradients and quadrupole couplings", "method": {"name": "r²SCAN", "program": "dft", "known_error": "In our tests on 74 crystals, 83 quadrupole couplings of various elements lay typically 10% from the measured ones, and within 25% four times in five, though small ones can be far off."}, "notes": ["The gradients are for atoms at rest. Vzz is the tensor's principal value of largest size. A coupling is the size of eQVzz/h, for the isotope's tabulated quadrupole moment Q (Stone, IAEA, INDC(NDS)-0833, 2021). A site's number counts its element's sites in the structure's order.", "Spin–orbit coupling is left out, which can move the gradients at and beside Pb and Sn. In our tests it moved some heavy elements' by next to nothing, and Bi's in Bi₂Se₃ by over half.", "We haven't compared a gradient at Pb with measurement, so the known error doesn't cover it.", "The remaining notes are on the crystal's structure and ground state.", "Without spin–orbit coupling, the gap in r²SCAN of a compound of Pb, Bi or Po can be far wider than the real one, as it is in PbTe and Bi₂Te₃."], "values": {"sites": {"K1": {"Vzz_1e21_V_per_m2": -0.96, "asymmetry": 0.79, "isotope": "39K", "quadrupole_coupling_size_MHz": 1.4, "highest_NQR_line_MHz": 0.769}, "K2": {"Vzz_1e21_V_per_m2": -1.13, "asymmetry": 0.3, "isotope": "39K", "quadrupole_coupling_size_MHz": 1.65, "highest_NQR_line_MHz": 0.837}, "Mg": {"Vzz_1e21_V_per_m2": -3.84, "asymmetry": 0.07, "Vzz_axis": "along its bonds to Pb and Sn", "isotope": "25Mg", "quadrupole_coupling_size_MHz": 18.5, "highest_NQR_line_MHz": 5.54}, "Pb": {"Vzz_1e21_V_per_m2": 8.5, "asymmetry": 0.21}, "Sn": {"Vzz_1e21_V_per_m2": 2.24, "asymmetry": 0.64}}}, "structure": {"cell": {"a": 6.512, "b": 11.063, "c": 8.783}, "sites": [["K", "4d", 0, 0.1703, 0], ["K", "4e", 0.5, 0.172, 0.2743], ["Mg", "4c", 0.2509, 0, 0.6403], ["Pb", "2a", 0, 0, 0.3776], ["Sn", "2b", 0.5, 0, 0.8985]], "relaxed_in": "r²SCAN", "starting_structure": "a calculated one from the Open Quantum Materials Database"}, "ground_state": {"method": "r²SCAN", "program": "dft", "energy_above_hull_meV_per_atom": 0, "magnetic_order": "none"}, "notes_on_the_results": {"notes": ["Among the atoms of Mg, Vzz lies along 2 different directions."]}, "run_times": {"this_property": ["r²SCAN single point with electric field gradients (8 atoms, 144 k-points): 29 s on 4 vCPUs (Intel Xeon)."]}}